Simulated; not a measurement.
{"formula": "Cu2AgAu3", "space_group": "P4/mmm", "property": "plasma frequency and Fermi velocity", "method": {"name": "r²SCAN", "program": "The DFT code and BoltzTraP2 26.3.1", "known_error": "In our tests on 28 metals, its plasma frequencies missed the measured ones by 13% in the median and were mostly too high, most of all in the magnets Fe and FeSn, at 1.7 and 2.6 times the measured."}, "notes": ["BoltzTraP2 interpolated the bands from 9537 irreducible k-points. The sums over the Fermi surface are at 300 K, without spin–orbit coupling. The plasma frequency is Drude's, unscreened. All electrons are taken to have one mean free path λ, which isn't calculated. Correlations that make electrons heavier are left out."], "structure": {"cell": {"a": 2.878, "c": 11.208}, "sites": [["Cu", "2g", 0, 0, 0.3432], ["Ag", "1a", 0, 0, 0], ["Au", "1d", 0.5, 0.5, 0.5], ["Au", "2h", 0.5, 0.5, 0.1876]], "relaxed_in": "r²SCAN", "starting_structure": "a calculated one from the Alexandria database"}, "values": {"plasma_frequency_eV": 8.36, "rms_fermi_velocity_1e5_m_per_s": 12.3, "resistivity_times_mean_free_path_1e-16_ohm_m2": 8.8, "lowest_plasma_frequency_eV": 7.87, "highest_plasma_frequency_eV": 8.59, "resistivity_times_mean_free_path_along_best_axis_1e-16_ohm_m2": 8.11, "resistivity_times_mean_free_path_along_worst_axis_1e-16_ohm_m2": 10.6}, "ground_state": {"method": "r²SCAN", "program": "dft", "energy_above_hull_meV_per_atom": 0, "magnetic_order": "none"}, "notes_on_the_results": {"notes": ["The plasma frequency is 8.59 eV in the ab plane and 7.87 along c, with a root mean square of 8.36. On their own k-mesh, these sums have 0.27 states per eV and atom at the Fermi level.", "The resistivity times λ is 8.11 × 10⁻¹⁶ Ω m² in the ab plane and 10.6 along c, with a harmonic mean of 8.80."]}, "run_times": {"this_property": ["r²SCAN single point with band energies, 7 runs (6 atoms, 484 k-points): from 14 s (bands at 90 k-points) to 37 s (bands at 320 k-points) on 4 vCPUs (AMD EPYC), summing to 3.4 min.", "r²SCAN single point with band energies, 14 runs (6 atoms, 484 k-points): from 9 s (bands at 540 k-points) to 21 s (bands at 1,192 k-points) on 16 vCPUs, summing to 3.3 min.", "BoltzTraP2, band interpolation and Boltzmann transport, 4 runs (6 atoms, 6 bands): from 10 s (90 irreducible k-points) to 17 s (1,309 irreducible k-points) on 4 vCPUs, summing to 50 s.", "BoltzTraP2, band interpolation and Boltzmann transport, 2 runs (6 atoms, 6 bands): 67 s (3,570 irreducible k-points) and 9.0 min (9,537 irreducible k-points) on 32 vCPUs (AMD EPYC).", "Together these used 6.6 vCPU-hours."]}}